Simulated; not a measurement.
{"material": "amorphous Hf₇₇Si₁₅Zr₈ oxynitride with 42% N", "nominal_atomic_percent": {"Hf": 29.02, "N": 26.17, "O": 36.14, "Si": 5.65, "Zr": 3.02}, "how_its_cells_were_made": "The learned potential PET-MAD-S 1.6 cooled 6 melts of about 100 atoms (starting temperature 4200 to 4500 K) at 93 to 99 K/ps, with its pressure corrected to DFT's, to 45% of their starting temperature, and then to 300 K in a few ps. VASP, in r²SCAN+rVV10 without spin, then relaxed each glass's atoms and volume at 0 K. Springs kept the hot anions from pairing. So fast a quench leaves more disorder than a real glass has, and the composition may really crystallise or unmix.", "cell": "Number 3 of 6. One cell's values scatter about the glass's.", "atoms_in_the_cell": {"Hf": 28, "N": 26, "O": 35, "Si": 6, "Zr": 3}, "structure": {"method": "A learned potential's quench, last relaxed in r²SCAN+rVV10 by our DFT code.", "cubic_cell_side_angstrom": 10.672, "positions_angstrom": {"Hf": [[6.32, 9.7, 9.04], [0.99, 7.6, 7.74], [5.57, 2.39, 3.53], [1.77, 6.63, 0.36], [4.3, 5.61, 5.22], [0.58, 2.14, 7.0], [0.62, 10.34, 5.33], [9.01, 1.7, 9.76], [6.55, 4.99, 8.44], [3.0, 9.61, 10.57], [1.13, 2.54, 1.29], [0.04, 9.94, 1.47], [4.82, 10.37, 5.48], [7.86, 0.09, 6.28], [7.51, 5.25, 3.59], [1.38, 4.95, 6.21], [8.93, 4.23, 6.69], [7.72, 8.52, 3.15], [5.94, 2.13, 10.48], [5.03, 4.83, 1.7], [9.81, 2.35, 4.19], [5.09, 2.55, 6.95], [7.13, 7.7, 6.28], [5.87, 7.12, 10.6], [9.28, 7.76, 10.28], [8.61, 4.78, 0.52], [2.68, 0.06, 3.15], [3.43, 4.4, 8.95]], "N": [[6.88, 5.56, 1.58], [3.72, 9.4, 1.87], [5.24, 2.82, 1.55], [0.98, 9.44, 3.33], [3.01, 9.69, 4.93], [4.59, 4.68, 7.2], [10.37, 5.93, 10.56], [3.93, 6.6, 1.11], [1.34, 1.56, 4.65], [7.86, 6.97, 4.43], [1.17, 0.22, 7.21], [7.14, 9.5, 4.93], [2.55, 6.72, 6.19], [10.64, 3.57, 5.66], [5.48, 4.54, 3.77], [1.88, 3.53, 7.78], [2.33, 6.2, 9.02], [9.75, 2.9, 8.19], [5.9, 8.32, 2.15], [5.28, 7.14, 5.9], [4.62, 8.6, 9.77], [9.86, 1.03, 2.42], [1.24, 8.54, 0.21], [10.13, 3.14, 0.18], [4.13, 2.14, 5.06], [9.58, 0.86, 5.6]], "O": [[7.87, 6.19, 9.92], [10.61, 5.64, 7.52], [10.06, 8.23, 8.6], [6.3, 1.26, 5.91], [2.86, 2.3, 2.74], [5.05, 0.31, 3.25], [7.41, 3.62, 9.86], [2.77, 0.53, 9.44], [5.35, 9.32, 7.19], [7.79, 1.81, 0.77], [7.9, 5.91, 7.12], [0.35, 5.97, 4.56], [2.61, 8.99, 8.08], [7.11, 0.93, 8.96], [6.01, 7.0, 8.45], [7.36, 8.61, 10.31], [5.45, 0.15, 0.38], [9.25, 8.47, 1.67], [2.09, 3.82, 0.0], [7.26, 10.41, 2.15], [3.96, 0.67, 7.19], [1.26, 6.28, 2.35], [2.6, 4.24, 4.69], [4.7, 2.65, 8.98], [9.34, 5.23, 2.5], [7.61, 2.02, 3.37], [0.55, 3.69, 2.89], [5.15, 5.11, 10.06], [8.36, 3.86, 4.78], [1.7, 0.55, 1.23], [7.82, 9.27, 7.61], [0.46, 8.38, 5.92], [9.8, 0.03, 10.38], [7.01, 3.43, 7.19], [3.66, 7.13, 3.67]], "Si": [[2.64, 2.62, 4.36], [5.51, 10.05, 1.88], [8.19, 1.08, 2.15], [4.23, 7.79, 2.29], [0.21, 5.3, 3.08], [2.64, 0.01, 7.92]], "Zr": [[1.74, 7.7, 4.35], [4.17, 7.57, 7.65], [0.41, 4.33, 9.31]]}}, "density": {"method": "The volume that VASP's r²SCAN+rVV10 gave after the learned potential's quench.", "known_error": "It was 4% from the measured density (root mean square) in 45 oxide glasses and dense films.", "g_per_cm3": 8.69}, "thermal_conductivity": {"method": "Calculated by the harmonic theory of Allen and Feldman, in r²SCAN+rVV10 without spin, by our plane-wave PAW DFT code. That relaxed the cell's atoms again at its volume, to 0.003 eV/Å, and found its force constants by perturbation theory, at 500 eV and Γ. They were interpolated to 4×4×4 wavevectors, with the long-ranged forces of the Born charges. A mode's diffusivity sums its couplings to the others by the heat flux, and we gave that sum's delta function a Gaussian's standard deviation of 1.2 meV, which is four spacings of the lower half of the modes. The modes have Bose–Einstein statistics, and the structure is frozen at every temperature. Anharmonicity, the long free paths of sound waves, any electrons' heat and a film's interfaces are left out.", "known_error": "It usually reads low, and it failed its check on films. For about 55 bulk oxide glasses at room temperature, it gave a median 0.8 of the measured value, and 0.65 to 1.1 for eight in ten. About a quarter of those were measured as diffusivities, which we multiplied by our own heat capacities. For 19 oxide and nitride films the median was 0.8 too, but that range was 0.5 to 1.6, and it predicted the changes between one laboratory's films no better than assuming none. In–Zn and In–Ga–Zn oxides read 0.45 to 0.75, and no oxide of Hf or Zr could be checked. Other temperatures are nearly unchecked, and the cold values can be much lower still, as Si₃N₄'s was at 100 K.", "at_300_k_w_per_m_k": 0.754, "along_x_y_and_z_at_300_k_w_per_m_k": [0.727, 0.777, 0.759], "by_temperature_w_per_m_k": {"100 K": 0.368, "150 K": 0.504, "200 K": 0.612, "250 K": 0.694, "300 K": 0.754, "400 K": 0.832, "500 K": 0.876, "600 K": 0.903}}, "dielectric_response": {"method": "Perturbation theory in r²SCAN+rVV10 by our DFT code, on a shifted 2×2×2 mesh, with the ions' part from the harmonic modes at Γ. One soft mode can dominate that part in a cell.", "known_error": "These weren't themselves checked against measurements. In 356 oxide cells both constants were a median 2% above those of a method in VASP, whose static constant erred by about 25% against measured oxides. That one was 1.6 to 1.8 times too high for five of nine films with much La or Zr, and only 0.4 to 0.6 of the four highest measured constants, those of Nb₂O₅, SrTa₂O₆, LaLuO₃ and a bismuth borate.", "electronic_dielectric_constant": 5.48, "static_dielectric_constant": 24.8, "mean_born_charges_e": {"Hf": 4.85, "N": -3.15, "O": -2.56, "Si": 3.56, "Zr": 4.71}}, "run_times": ["r²SCAN+rVV10 relaxation, perturbation theory with a field and Allen–Feldman sums in our DFT code (98 atoms): 853 s on 16 vCPUs (AMD EPYC)."]}